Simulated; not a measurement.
{"formula": "TlFeBr3", "space_group": "Pnma", "property": "lattice thermal conductivity", "of": {"temperature_K": 300}, "method": {"name": "the phonons' Boltzmann equation with three-phonon, four-phonon and isotope scattering but none by spins, and wave-like tunnelling between branches, on forces from r²SCAN+U+rVV10", "program": "The DFT code, phono3py 4.13 and FourPhonon 1.3, with our own scripts for the force constants", "known_error": "In our test of r²SCAN near 300 K on 7 crystals with such strongly damped phonons, it was typically a factor of 1.4 from the measured value, and mostly too low. None of those was a metal or a magnet, or held hydrogen."}, "notes": ["The crystal is taken as perfectly ordered, and any mixing of its elements on one kind of site, as in a solid solution, would usually lower the conductivity, and greatly if their masses differ widely.", "The conductivity is a mean over directions, for the perfect lattice as it is at 0 K, whether or not that survives to this temperature.", "The force constants were fitted to the forces in 70 randomly displaced supercells, with Born charges found by perturbation theory with PBEsol+U, on the crystal as relaxed in that, with a U of 3.5 eV on Fe.", "The forces are those of the antiferromagnetic state that was calculated, at 0 K. Heat that the spins carry is left out, and so is their scattering of phonons. That scattering would lower the lattice's part, above all where the spins are disordered. In our test at 300 K, MnF₂, MnO and MnTe, and NiO and Fe₂O₃ with a U, came out at 0.7 to 1.4 times their measured conductivities, but Cr₂O₃ at 3.4 times.", "The strongest bonds set the cubic forces' share, which says little of a loosely held atom.", "The carriers' medians are weighted by the heat that each mode carries, and that of the free path needn't be the product of the other two. These medians follow whichever modes still carry the heat, so more scattering can raise them.", "The carriers' speed along a direction is only its part that way, and the figures that name no direction are of the mean.", "Branches are counted from the lowest at each wavevector.", "The phonons' mesh has 315 wavevectors, and a listed mode's share of the heat is that of all its equivalent wavevectors together. The modes nearest Γ also stand for the longer waves that the mesh misses, so their shares, and those of the lowest frequencies, depend on the mesh.", "Tunnelling between branches is in the conductivity, and is left out of the shares of the heat and of the medians.", "An element's sites are numbered in the order in which the structure lists them.", "The heat capacity and the diffusivity too are the vibrations' alone.", "Wavevectors q are in the reciprocal axes of the conventional cell.", "The vibrations are calculated without spin–orbit coupling, which can shift them with such heavy atoms.", "The remaining notes are on the crystal's structure and ground state.", "In our tests on five chlorides and bromides, the gap in r²SCAN with a U was up to 1.5 eV too narrow.", "With spin–orbit coupling a gap in r²SCAN+U+rVV10 is usually too narrow, so it needn't be nearer the real one than the gap without.", "r²SCAN+U+rVV10 can choose the wrong magnetic order, or give one to a crystal that really has none."], "caution": "Some of these results are doubtful; see the notes after them.", "structure": {"cell": {"a": 9.253, "b": 3.98, "c": 14.958}, "sites": [["Tl", "4c", 0.0574, 0.25, 0.1717], ["Fe", "4c", 0.3398, 0.25, 0.9464], ["Br", "4c", 0.2252, 0.25, 0.7929], ["Br", "4c", 0.3256, 0.25, 0.5041], ["Br", "4c", 0.4743, 0.25, 0.1015]], "relaxed_in": "r²SCAN+U+rVV10 (U = 2.5 eV on Fe)", "starting_structure": "a calculated one from the Materials Project"}, "values": {"conductivity_W_per_m_K": 0.56, "conductivity_by_axis_W_per_m_K": {"a": 0.43, "b": 0.85, "c": 0.39}, "isotopically_pure_conductivity_W_per_m_K": 0.56, "conductivity_in_100_nm_grains_W_per_m_K": 0.48, "conductivity_by_axis_within_one_100_nm_grain_W_per_m_K": {"a": 0.36, "b": 0.75, "c": 0.33}, "frequency_below_which_heat_is_carried_in_100_nm_grains_cm-1": {"50%": 27, "90%": 107}, "percent_of_heat_by_the_lowest_three_branches_in_100_nm_grains": 46, "lattice_thermal_diffusivity_mm2_per_s": 0.38, "isochoric_heat_capacity_MJ_per_m3_K": 1.47, "heat_carriers": {"median_free_path_nm": 11, "median_speed_km_per_s": 1.2, "median_lifetime_ps": 8.3, "percent_of_heat_capacity_that_carries_half_the_heat": 0.69}, "heat_carriers_along_the_best_direction": {"median_speed_km_per_s": 0.99, "median_lifetime_ps": 4.2, "percent_of_heat_capacity_that_carries_half_the_heat": 1.7}, "heat_carriers_along_the_worst_direction": {"median_speed_km_per_s": 1.2, "median_lifetime_ps": 10, "percent_of_heat_capacity_that_carries_half_the_heat": 0.16}, "frequency_below_which_heat_is_carried_cm-1": {"50%": 23, "90%": 99}, "percent_of_heat_by_frequency_cm-1": {"0 to 20": 43, "20 to 40": 28, "40 to 60": 8, "60 to 80": 7, "80 to 100": 4, "100 to 120": 4, "120 to 140": 1, "over 140": 5}, "percent_of_heat_by_branch": {"1": 26, "2": 15, "3": 13, "4": 3, "5": 9, "6": 1, "7 to 60": 33}, "modes_that_carry_the_most_heat": [{"branch": 3, "at": "q = (0, 1/15, 0)", "equivalent_wavevectors": 2, "frequency_cm-1": 16, "speed_km_per_s": 2.6, "lifetime_ps": 28, "percent_of_heat": 3.6}, {"branch": 3, "at": "q = (1/7, 0, 0)", "equivalent_wavevectors": 2, "frequency_cm-1": 12, "speed_km_per_s": 2.2, "lifetime_ps": 44, "percent_of_heat": 3.6}, {"branch": 1, "at": "q = (1/7, 1/15, 0)", "equivalent_wavevectors": 4, "frequency_cm-1": 10, "speed_km_per_s": 1.2, "lifetime_ps": 71, "percent_of_heat": 3.4}, {"branch": 1, "at": "q = (0, 1/15, 0)", "equivalent_wavevectors": 2, "frequency_cm-1": 9, "speed_km_per_s": 1.6, "lifetime_ps": 56, "percent_of_heat": 2.7}, {"branch": 1, "at": "q = (1/7, 1/15, 1/3)", "equivalent_wavevectors": 8, "frequency_cm-1": 14, "speed_km_per_s": 1.4, "lifetime_ps": 20, "percent_of_heat": 2.5}, {"branch": 5, "at": "q = (0, 1/15, 1/3)", "equivalent_wavevectors": 4, "frequency_cm-1": 25, "speed_km_per_s": 2.4, "lifetime_ps": 10, "percent_of_heat": 2.5}, {"branch": 5, "at": "q = (1/7, 0, 1/3)", "equivalent_wavevectors": 4, "frequency_cm-1": 24, "speed_km_per_s": 2.4, "lifetime_ps": 10, "percent_of_heat": 2.4}, {"branch": 1, "at": "q = (0, 1/15, 1/3)", "equivalent_wavevectors": 4, "frequency_cm-1": 14, "speed_km_per_s": 1.4, "lifetime_ps": 28, "percent_of_heat": 2.2}], "heat_capacity_weighted_anharmonic_linewidth_percent_of_frequency": 5.2, "cubic_forces_at_classical_thermal_displacements_percent_of_harmonic": 24, "four_phonon_percent_of_heat_carrying_phonons_scattering": 15, "tunnelling_percent_of_conductivity": 24}, "ground_state": {"method": "r²SCAN+U+rVV10", "program": "dft", "energy_above_hull_meV_per_atom": 0, "magnetic_order": "antiferromagnetic"}, "notes_on_the_results": {"notes": ["The conductivity would be 14% higher without four-phonon scattering, and unchanged in the relaxation-time approximation.", "Our own correction for the longest sound waves, which phono3py's mesh samples poorly, gives 11% of the conductivity.", "The grains' walls are taken to scatter every phonon. The conductivity in grains includes 0.13 W/(m K) of tunnelling, which was calculated again with the walls' scattering added to the modes' widths. The values by axis within one grain include tunnelling.", "Tunnelling isn't calculated again for the mean values without four-phonon scattering and with one isotope of each element, but is held at 0.13 W/(m K).", "By the fitted force constants, the lowest optical mode at Γ is 25 cm⁻¹, moving the atoms mostly along a, with 89% of its kinetic energy on Tl and 11% on Br (10% on Br1); and the lowest mode of the waves that double the cell, at q = (0, 0, 1/2), is 16 cm⁻¹, moving the atoms mostly along a, with 50% of its kinetic energy on Tl and 41% on Br (14% on Br1 and 14% on Br2). Under 40 cm⁻¹ the fit can be off by tens of cm⁻¹, and can hide a weak instability. A mode can be low because its atoms are heavy, so these shares needn't show which atom is held most loosely.", "At 300 K its phonons are strongly damped. Heat then also shifts their frequencies, which is left out, and can change the value by a third or more.", "A separate calculation of its harmonic spectrum, by frozen waves, found no imaginary mode at its own wavevectors."]}, "run_times": {"this_property": ["Drawing of randomly displaced supercells: 1 s on 4 vCPUs (AMD EPYC).", "r²SCAN+U+rVV10 single point, 74 runs (spin-polarised): from 39 s (60 atoms, 2 k-points) to 5.9 min (80 atoms, 2 k-points) on 16 vCPUs (AMD EPYC), summing to 2.2 h.", "PBEsol+U single point, 4 runs (20 atoms, spin-polarised): from 17 s (12 k-points, light settings) to 33 s (20 k-points) on 4 vCPUs (AMD EPYC), summing to 90 s.", "PBEsol+U search for the lowest filling of the orbitals, 2 runs (20 atoms, 6 k-points, spin-polarised, light settings): 15 to 66 s each on 4 vCPUs (AMD EPYC).", "PBEsol+U relaxation, 2 runs (20 atoms, spin-polarised): 25 s (20 k-points, 6 steps) and 29 s (72 k-points, 2 steps) on 16 vCPUs (AMD EPYC).", "PBEsol+U single point with band energies, 3 runs (20 atoms, 72 k-points, spin-polarised): from 18 s (bands at 10 k-points) to 31 s (bands at 48 k-points) on 16 vCPUs (AMD EPYC), summing to 67 s.", "PBEsol+U DFPT permittivity and Born charges with their ground state (20 atoms, 36 k-points, 288-point k-mesh for the field's response in a reduced basis, spin-polarised): 5.5 min on 32 vCPUs (AMD EPYC).", "phono3py and FourPhonon, phonon Boltzmann transport with three-phonon scattering and randomly sampled four-phonon processes, after a fit of force constants to given forces (20 atoms, 315 three-phonon q-points): 3.9 min on 16 vCPUs (AMD EPYC).", "Together these used 40 vCPU-hours."]}}